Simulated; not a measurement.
{"formula": "Mn2Hf3S8", "space_group": "C2/m", "property": "lattice thermal conductivity", "of": {"temperature_K": 600}, "method": {"name": "the phonons' Boltzmann equation with three-phonon, four-phonon and isotope scattering but none by spins, and wave-like tunnelling between branches, on forces from r²SCAN", "program": "The DFT code, phono3py 4.13 and FourPhonon 1.3, with our own scripts for the force constants", "known_error": "In our test of r²SCAN near 300 K on 7 crystals with such strongly damped phonons, it was typically a factor of 1.4 from the measured value, and mostly too low. None of those was a metal or a magnet, or held hydrogen."}, "notes": ["The crystal is taken as perfectly ordered, and any mixing of its elements on one kind of site, as in a solid solution, would usually lower the conductivity, and greatly if their masses differ widely.", "The conductivity is a mean over directions, for the perfect lattice as it is at 0 K, whether or not that survives to this temperature.", "The force constants were fitted to the forces in 54 randomly displaced supercells, with Born charges found by perturbation theory with PBEsol+U, on the crystal as relaxed in that, with a U of 3.9 eV on Mn.", "The forces are those of the antiferromagnetic state that was calculated, at 0 K. Heat that the spins carry is left out, and so is their scattering of phonons. That scattering would lower the lattice's part, above all where the spins are disordered. In our test at 300 K, MnF₂, MnO and MnTe, and NiO and Fe₂O₃ with a U, came out at 0.7 to 1.4 times their measured conductivities, but Cr₂O₃ at 3.4 times.", "The strongest bonds set the cubic forces' share, which says little of a loosely held atom.", "The carriers' medians are weighted by the heat that each mode carries, and that of the free path needn't be the product of the other two. These medians follow whichever modes still carry the heat, so more scattering can raise them.", "Branches are counted from the lowest at each wavevector.", "The phonons' mesh has 630 wavevectors, and a listed mode's share of the heat is that of all its equivalent wavevectors together. The modes nearest Γ also stand for the longer waves that the mesh misses, so their shares, and those of the lowest frequencies, depend on the mesh.", "Tunnelling between branches is in the conductivity, and is left out of the shares of the heat and of the medians.", "An element's sites are numbered in the order in which the structure lists them.", "The heat capacity and the diffusivity too are the vibrations' alone.", "Wavevectors q are in the reciprocal axes of the conventional cell.", "The values leave out spin–orbit coupling.", "The remaining notes are on the crystal's structure and ground state.", "r²SCAN can choose the wrong magnetic order, or give one to a crystal that really has none."], "caution": "Some of these results are doubtful; see the notes after them.", "values": {"conductivity_W_per_m_K": 1.8, "conductivity_by_axis_W_per_m_K": {"a": 1.4, "b": 1.9, "c": 2.1}, "principal_conductivities_W_per_m_K": [1.2, 1.9, 2.2], "isotopically_pure_conductivity_W_per_m_K": 1.8, "conductivity_in_100_nm_grains_W_per_m_K": 1.3, "conductivity_by_axis_within_one_100_nm_grain_W_per_m_K": {"a": 0.93, "b": 1.4, "c": 1.5}, "frequency_below_which_heat_is_carried_in_100_nm_grains_cm-1": {"50%": 41, "90%": 126}, "percent_of_heat_by_the_lowest_three_branches_in_100_nm_grains": 76, "lattice_thermal_diffusivity_mm2_per_s": 0.94, "isochoric_heat_capacity_MJ_per_m3_K": 1.89, "heat_carriers": {"median_free_path_nm": 31, "median_speed_km_per_s": 2.3, "median_lifetime_ps": 11, "percent_of_heat_capacity_that_carries_half_the_heat": 0.4}, "frequency_below_which_heat_is_carried_cm-1": {"50%": 35, "90%": 104}, "percent_of_heat_by_frequency_cm-1": {"0 to 20": 16, "20 to 40": 42, "40 to 60": 24, "60 to 80": 5, "80 to 100": 3, "100 to 120": 3, "120 to 140": 2, "140 to 160": 1, "over 160": 4}, "percent_of_heat_by_branch": {"1": 24, "2": 30, "3": 29, "4": 1, "5": 1, "6": 3, "7 to 39": 13}, "modes_that_carry_the_most_heat": [{"branch": 3, "at": "q = (0, 1/7, 0)", "equivalent_wavevectors": 2, "frequency_cm-1": 32, "speed_km_per_s": 4.7, "lifetime_ps": 30, "percent_of_heat": 4.3}, {"branch": 3, "at": "q = (0, 0, 1/9)", "equivalent_wavevectors": 2, "frequency_cm-1": 29, "speed_km_per_s": 4.9, "lifetime_ps": 29, "percent_of_heat": 3.8}, {"branch": 3, "at": "q = (1/5, 0, 0)", "equivalent_wavevectors": 2, "frequency_cm-1": 24, "speed_km_per_s": 4.5, "lifetime_ps": 33, "percent_of_heat": 3.6}, {"branch": 1, "at": "q = (0, 0, 1/9)", "equivalent_wavevectors": 2, "frequency_cm-1": 13, "speed_km_per_s": 2.5, "lifetime_ps": 79, "percent_of_heat": 2.8}, {"branch": 3, "at": "q = (1/5, 1/7, −1/9)", "equivalent_wavevectors": 4, "frequency_cm-1": 41, "speed_km_per_s": 4.0, "lifetime_ps": 16, "percent_of_heat": 2.4}, {"branch": 2, "at": "q = (1/5, 0, −1/9)", "equivalent_wavevectors": 2, "frequency_cm-1": 17, "speed_km_per_s": 2.7, "lifetime_ps": 63, "percent_of_heat": 2.2}, {"branch": 2, "at": "q = (1/5, 1/7, 0)", "equivalent_wavevectors": 4, "frequency_cm-1": 24, "speed_km_per_s": 2.9, "lifetime_ps": 24, "percent_of_heat": 2.1}, {"branch": 3, "at": "q = (1/5, 0, −1/9)", "equivalent_wavevectors": 2, "frequency_cm-1": 29, "speed_km_per_s": 4.1, "lifetime_ps": 23, "percent_of_heat": 2.0}], "heat_capacity_weighted_anharmonic_linewidth_percent_of_frequency": 6.3, "cubic_forces_at_classical_thermal_displacements_percent_of_harmonic": 26, "four_phonon_percent_of_heat_carrying_phonons_scattering": 12, "tunnelling_percent_of_conductivity": 16}, "structure": {"cell": {"a": 12.002, "b": 7.289, "c": 6.407, "beta": 95.86}, "sites": [["Mn", "4i", 0.2822, 0, 0.9371], ["Hf", "2a", 0, 0, 0], ["Hf", "4h", 0, 0.254, 0.5], ["S", "4i", 0.1173, 0, 0.3493], ["S", "4i", 0.3813, 0, 0.6271], ["S", "8j", 0.1262, 0.2385, 0.851]], "relaxed_in": "r²SCAN", "starting_structure": "a calculated one from the Alexandria database"}, "ground_state": {"method": "r²SCAN", "program": "dft", "energy_above_hull_meV_per_atom": 40, "magnetic_order": "antiferromagnetic"}, "notes_on_the_results": {"notes": ["The direction of the lowest principal value lies 19° from a.", "The conductivity would be 12% higher without four-phonon scattering, and unchanged in the relaxation-time approximation.", "Our own correction for the longest sound waves, which phono3py's mesh samples poorly, gives 14% of the conductivity.", "The grains' walls are taken to scatter every phonon. The conductivity in grains includes 0.28 W/(m K) of tunnelling, which was calculated again with the walls' scattering added to the modes' widths. The values by axis within one grain include tunnelling.", "Tunnelling isn't calculated again for the mean values without four-phonon scattering and with one isotope of each element, but is held at 0.28 W/(m K).", "By the fitted force constants, the lowest optical mode at Γ is 66 cm⁻¹, moving the atoms mostly along a, with 91% of its kinetic energy on Hf (91% on Hf2); and the lowest mode of the waves that double the cell, at the zone-boundary point q = (1, 0, 0), is 33 cm⁻¹, moving the atoms mostly along c, with 67% of its kinetic energy on Hf (44% on Hf2 and 24% on Hf1), 23% on S and 10% on Mn. Under 40 cm⁻¹ the fit can be off by tens of cm⁻¹, and can hide a weak instability. A mode can be low because its atoms are heavy, so these shares needn't show which atom is held most loosely.", "At 600 K its phonons are strongly damped. Heat then also shifts their frequencies, which is left out, and can change the value by a third or more.", "A separate calculation of its harmonic spectrum, by frozen waves, found no imaginary mode at its own wavevectors.", "The remaining notes are on the crystal's structure and ground state.", "Without a U, the gap in r²SCAN of a compound with moments on an open d shell can be several times too narrow."]}, "run_times": {"this_property": ["Drawing of randomly displaced supercells: 2 s on 4 vCPUs (AMD EPYC).", "r²SCAN single point, 58 runs (spin-polarised): from 52 s (78 atoms, 6 k-points) to 5.0 min (130 atoms, 8 k-points) on 16 vCPUs (Intel Xeon), summing to 2.3 h.", "PBEsol+U single point (26 atoms, 16 k-points, spin-polarised): 44 s on 4 vCPUs (Intel Xeon).", "PBEsol+U single point, 2 runs (26 atoms, spin-polarised): 18 s (96 k-points) and 19 s (72 k-points) on 16 vCPUs.", "PBEsol+U relaxation (26 atoms, 36 k-points, spin-polarised, 6 steps): 36 s on 16 vCPUs (AMD EPYC).", "PBEsol+U single point with band energies, 2 runs (26 atoms, 72 k-points, spin-polarised): 17 s (bands at 5 k-points) and 46 s (bands at 95 k-points) on 16 vCPUs (AMD EPYC).", "PBEsol+U DFPT permittivity and Born charges with their ground state (26 atoms, 48 k-points, further k-points of its own for the field's response, spin-polarised): 8.6 min on 16 vCPUs (Intel Xeon).", "phono3py and FourPhonon, phonon Boltzmann transport with three-phonon scattering and randomly sampled four-phonon processes, after a fit of force constants to given forces (13 atoms, 630 three-phonon q-points): 6.2 min on 16 vCPUs (Intel Xeon).", "Together these used 41 vCPU-hours."]}}